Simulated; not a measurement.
{"material": "amorphous Al₃₆La₃₂Si₃₂ oxynitride with 32% N", "family": "silicate glasses and oxynitrides", "design": {"base": "Al", "second": "La", "second_percent": 32, "third": "Si", "third_percent": 32, "fourth": null, "fourth_percent": 0, "nitrogen": 32}, "nominal_atomic_percent": {"Al": 14.81, "La": 13.16, "N": 18.84, "O": 40.03, "Si": 13.16}, "method": "One cell of this glass, which learned potentials quenched from the melt and DFT then relaxed. One cell's values scatter about the glass's. Springs kept the hot anions from pairing. So fast a quench leaves more disorder than a real glass has, and the composition may really crystallise or unmix. VASP then calculated the cells in r²SCAN+rVV10 at one k-point, without spin. A cell counts as relaxed if no force is over 0.15 eV/Å. A learned potential proposes how the ions follow a strain or a field, and directions in which it slides are pinned. That can leave one cell's modulus a fifth too high. The moduli are Voigt's averages, an upper bound. Neighbours are counted within 1.32 times the cation's usual distance to its three nearest anions, and their means are over the cations. The mean bond length averages each kind of bond's median. The formation energy is from the elements' crystals and molecules, whose runs had their own cutoff and k-meshes, with no correction. The electrons' responses are plain r²SCAN's. The spectrum is of independent electrons on a finer mesh, with the empty bands raised by HSE06's shift. Tauc's line is fitted where α is 30,000 to 200,000 per cm, and no gap is given where it ends well below the cells' lowest transitions. The index is at 633 nm, from ε∞ in a finite field, with that spectrum's dispersion.", "check_against_measurements": {"summary": "Against measurements on dense films and bulk glasses of oxides and oxynitrides, this method's mean error, and its root-mean-square error in a change, were: density 1% low and 5% (45 cases); Young's modulus 18% low and 21% (29 cases); index 1% high and 3% (34 cases); dielectric constant κ 3% low and 37% (76 cases); Tauc gap 13% low and 23% (31 cases, and 1 with no value). Over amorphous materials of all sorts, they were 1% high and 2% for 50 bond lengths, and 1% high and 13% for 53 coordination numbers. No formation energy or thermal conductivity was compared.", "properties": {"density": {"bar": "met", "least_change_taken_as_resolved": "12%"}, "Young's modulus": {"bar": "missed, with an error in a change of 21% (23% among films), against a bar of 11% and 64% for predicting no change", "least_change_taken_as_resolved": "26%"}, "refractive index": {"bar": "missed, with an error in a change of 4.1% among films, against a bar of 3.5% and 19% for predicting no change", "least_change_taken_as_resolved": "7%"}, "dielectric constant κ": {"bar": "missed, with an error in a change of 37% (45% among films), against a bar of 15% and 90% for predicting no change", "least_change_taken_as_resolved": "45%"}, "Tauc gap": {"bar": "missed, with an error in a change of 23%, against a bar of 9% and 39% for predicting no change", "least_change_taken_as_resolved": "26%"}, "mean bond length": {"bar": "missed, with an error in a change of 2.7% among films, against a bar of 2% and 22% for predicting no change", "least_change_taken_as_resolved": "4%"}, "mean coordination number": {"bar": "missed, with an error in a change of 13% (15% among films), against a bar of 10% and 69% for predicting no change", "least_change_taken_as_resolved": "17%"}}}, "atoms_in_the_cell": {"Al": 14, "La": 13, "N": 19, "O": 38, "Si": 13}, "density_g_per_cm3": 4.301, "youngs_modulus_gpa": 108.622, "mean_coordination": 4.975, "mean_bond_length_angstrom": 2.111, "formation_energy_ev_per_atom": -2.685, "bulk_modulus_gpa": 87.413, "shear_modulus_gpa": 42.007, "failures": [], "structure_from_the_learned_potential": {"cubic_cell_side_angstrom": 10.98, "positions_angstrom": {"Al": [[0.868, 0.225, 5.988], [2.888, 2.645, 7.468], [6.453, 1.413, 4.112], [7.694, 7.851, 0.185], [0.526, 1.51, 0.185], [9.927, 9.912, 10.905], [4.427, 3.568, 3.524], [6.27, 6.597, 4.26], [7.525, 10.25, 8.301], [1.171, 8.847, 4.18], [0.205, 3.24, 9.267], [2.052, 5.964, 3.567], [3.101, 7.704, 7.617], [9.313, 1.96, 5.869]], "La": [[7.851, 4.822, 9.999], [9.29, 0.114, 2.866], [6.752, 7.161, 7.374], [6.306, 3.331, 6.684], [3.077, 3.488, 0.463], [9.048, 8.045, 4.779], [1.237, 3.183, 4.609], [3.965, 10.644, 5.736], [1.952, 7.519, 0.471], [2.118, 10.701, 9.182], [4.251, 10.966, 1.425], [8.48, 4.348, 2.865], [10.216, 8.302, 8.275]], "N": [[0.845, 5.456, 4.802], [9.058, 10.375, 9.355], [2.381, 7.715, 3.357], [0.059, 1.415, 9.392], [2.996, 5.2, 9.585], [3.5, 8.815, 1.234], [4.714, 9.566, 3.584], [5.103, 6.87, 2.846], [1.437, 3.571, 8.019], [5.83, 5.177, 5.351], [9.941, 6.305, 6.719], [0.615, 3.382, 0.151], [6.448, 1.311, 2.332], [6.528, 8.123, 5.212], [0.195, 10.491, 7.483], [3.621, 4.276, 6.91], [3.869, 7.797, 9.389], [5.547, 4.083, 2.064], [1.661, 6.493, 7.501]], "O": [[5.779, 5.879, 9.176], [6.133, 8.645, 0.004], [2.286, 1.398, 6.354], [4.118, 6.906, 6.403], [8.909, 8.901, 0.903], [3.022, 2.781, 2.808], [6.23, 3.215, 9.0], [2.256, 1.108, 0.286], [10.664, 1.196, 5.027], [6.299, 10.933, 5.112], [7.847, 4.878, 7.442], [0.502, 8.047, 5.64], [5.09, 2.389, 4.702], [8.344, 7.178, 9.635], [9.887, 5.287, 1.228], [4.397, 5.945, 0.481], [7.957, 2.139, 4.747], [6.068, 9.153, 8.468], [2.984, 9.413, 7.331], [0.51, 9.125, 10.332], [10.735, 3.352, 2.746], [1.84, 10.357, 4.774], [9.808, 3.625, 6.086], [10.46, 0.325, 0.948], [10.592, 9.336, 3.491], [7.063, 6.211, 0.977], [3.445, 4.964, 4.279], [7.692, 9.62, 3.405], [7.959, 6.253, 3.776], [4.377, 10.445, 10.064], [5.302, 2.011, 0.012], [1.567, 5.228, 1.933], [4.011, 1.802, 8.571], [6.441, 0.708, 8.553], [8.324, 9.084, 7.096], [7.724, 3.205, 0.777], [8.979, 1.232, 7.396], [9.881, 4.3, 8.732]], "Si": [[9.461, 4.78, 7.194], [2.347, 4.992, 8.039], [6.301, 9.473, 4.253], [4.341, 6.179, 9.805], [5.095, 9.014, 9.798], [5.527, 1.794, 9.301], [3.964, 8.22, 2.775], [5.582, 5.837, 1.612], [4.216, 5.395, 5.773], [6.315, 2.613, 1.302], [0.181, 4.341, 1.477], [10.056, 0.444, 8.404], [0.571, 6.458, 6.119]]}}, "structure_relaxed_by_dft": {"cubic_cell_side_angstrom": 10.973, "positions_angstrom": {"Al": [[0.873, 0.215, 5.98], [2.889, 2.65, 7.449], [6.435, 1.409, 4.128], [7.681, 7.835, 0.184], [0.521, 1.521, 0.183], [9.914, 9.897, 10.898], [4.423, 3.535, 3.505], [6.272, 6.601, 4.264], [7.521, 10.239, 8.284], [1.187, 8.837, 4.171], [0.199, 3.242, 9.253], [2.072, 5.947, 3.574], [3.078, 7.71, 7.613], [9.307, 1.964, 5.852]], "La": [[7.859, 4.809, 9.995], [9.338, 0.138, 2.876], [6.754, 7.152, 7.367], [6.292, 3.338, 6.708], [3.077, 3.497, 0.438], [9.048, 8.047, 4.776], [1.253, 3.158, 4.585], [3.964, 10.646, 5.73], [1.934, 7.509, 0.494], [2.113, 10.717, 9.172], [4.229, 0.01, 1.428], [8.471, 4.323, 2.881], [10.218, 8.288, 8.265]], "N": [[0.877, 5.426, 4.819], [9.051, 10.364, 9.341], [2.398, 7.699, 3.369], [0.036, 1.424, 9.39], [2.993, 5.198, 9.584], [3.494, 8.806, 1.24], [4.724, 9.566, 3.581], [5.11, 6.863, 2.85], [1.439, 3.562, 8.013], [5.841, 5.212, 5.393], [9.926, 6.312, 6.693], [0.619, 3.393, 0.14], [6.367, 1.316, 2.348], [6.54, 8.127, 5.197], [0.191, 10.49, 7.483], [3.612, 4.286, 6.901], [3.877, 7.793, 9.371], [5.543, 4.086, 2.059], [1.639, 6.495, 7.517]], "O": [[5.774, 5.865, 9.167], [6.124, 8.636, 10.971], [2.276, 1.397, 6.345], [4.064, 6.926, 6.363], [8.895, 8.886, 0.896], [3.03, 2.737, 2.786], [6.233, 3.21, 9.015], [2.256, 1.118, 0.28], [10.659, 1.19, 5.022], [6.277, 10.935, 5.145], [7.834, 4.878, 7.452], [0.514, 8.038, 5.623], [5.08, 2.397, 4.727], [8.344, 7.169, 9.622], [9.873, 5.276, 1.261], [4.393, 5.94, 0.48], [7.958, 2.133, 4.717], [6.065, 9.149, 8.452], [2.973, 9.423, 7.334], [0.51, 9.111, 10.325], [10.724, 3.299, 2.731], [1.847, 10.35, 4.759], [9.783, 3.63, 6.071], [10.464, 0.316, 0.937], [10.603, 9.324, 3.481], [7.054, 6.204, 0.962], [3.471, 4.942, 4.261], [7.706, 9.681, 3.432], [7.958, 6.236, 3.783], [4.375, 10.451, 10.052], [5.288, 2.003, 0.014], [1.564, 5.2, 1.952], [4.022, 1.804, 8.543], [6.451, 0.708, 8.548], [8.327, 9.071, 7.086], [7.717, 3.178, 0.784], [8.966, 1.238, 7.38], [9.881, 4.316, 8.72]], "Si": [[9.446, 4.79, 7.181], [2.338, 4.989, 8.038], [6.307, 9.485, 4.26], [4.334, 6.179, 9.798], [5.088, 9.011, 9.783], [5.523, 1.781, 9.302], [3.974, 8.211, 2.779], [5.578, 5.832, 1.613], [4.214, 5.401, 5.769], [6.297, 2.611, 1.311], [0.18, 4.32, 1.479], [10.038, 0.448, 8.395], [0.574, 6.448, 6.114]]}}, "run_times": ["melt and quench on the learned potential PET-MAD-S 1.6 (with VASP's single points, to correct its pressure), 6 runs (95 to 102 atoms): 8,487 to 10,216 s each on 4 vCPUs (AMD EPYC).", "r²SCAN+rVV10 relaxation in VASP, 6 runs (95 to 102 atoms): 364 to 835 s each on 16 vCPUs (AMD EPYC, Intel Xeon).", "r²SCAN response to a field in VASP, 4 runs (95 to 102 atoms): 1,092 to 3,473 s each on 16 vCPUs (AMD EPYC, Intel Xeon).", "r²SCAN+rVV10 force constants in VASP, 4 runs (95 to 102 atoms): 632 to 1,980 s each on 16 vCPUs (AMD EPYC, Intel Xeon).", "r²SCAN+rVV10 elastic constants in VASP, 6 runs (95 to 102 atoms): 1,149 to 2,551 s each on 16 vCPUs (AMD EPYC, Intel Xeon).", "HSE06 levels in VASP, 4 runs (95 to 102 atoms): 134 to 409 s each on 16 vCPUs (AMD EPYC, Intel Xeon).", "r²SCAN optical spectrum in VASP, 4 runs (95 to 102 atoms): 988 to 1,803 s each on 16 vCPUs (AMD EPYC)."]}